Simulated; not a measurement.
{"formula": "La8Co2Ni", "space_group": "Cm", "property": "orbital make-up of the electronic states", "method": {"name": "r²SCAN, with Löwdin's projections of the states", "program": "our DFT code", "known_error": "In our tests on 61 crystals, our DFT code and VASP agreed within 0.05 eV on a centre and 1 point on a share nine times in ten, but another choice of orbitals often changes a share by 10 to 60% of itself, and typically moves a centre by 0.1 eV, or by 0.3 for an early metal's d and 0.7 for a metal's p."}, "notes": ["Our DFT code projects the states on free atoms' orbitals, made orthogonal by Löwdin's method, and our own script averages over energy, so counts and shares are approximate.", "A shell's centre is the mean energy of the middle 80% of its filled states, over all its element's atoms, and its marks are the means around their 10% and 90% points. Its count includes its share of the bonds, so a formally empty shell has one too.", "Energies are from the Fermi level, and states are counted down to −12 eV, or −17 for La 5d. A shell may have gaps between its marks, so its centre is a mean and needn't be a level. Weight in a distant band can pull a mark far out, and the centre too.", "Densities of states are of both spins, and are converged to about 5%, except beside narrow peaks and in dips. Those at the Fermi level are averaged over about 0.1 eV, so beside a steep edge they take in its tail.", "The rest of the states lies in shells that aren't named, such as most elements' outer s, or in no orbital, as between the atoms. Most metals' empty p shells aren't projected on, so their neighbours' counts and shares take in part of that weight.", "The d shell of La is wide enough to take in part of the neighbours' states, so its weight in the filled states and at the Fermi level can be too high.", "The f shell of La is empty in the free atom, so its count is mixed in from other states, and its weight in the filled states and at the Fermi level depends much on the projection.", "The remaining notes are on the crystal's structure and ground state.", "r²SCAN puts the magnetic metals Cr, Fe and Co too low in energy beside many of their compounds, so one that has been made can seem unstable, most of all where that element is among its competing phases."], "structure": {"cell": {"a": 9.017, "b": 11.434, "c": 6.779, "beta": 109.63}, "sites": [["La", "2a", 0, 0, 0], ["La", "2a", 0.2625, 0, 0.5404], ["La", "4b", 0.128, 0.3192, 0.7448], ["La", "4b", 0.331, 0.3541, 0.3964], ["La", "4b", 0.4218, 0.1477, 0.1107], ["Co", "4b", 0.1341, 0.1904, 0.2779], ["Ni", "2a", 0.6376, 0, -0.0096]], "relaxed_in": "r²SCAN", "starting_structure": "a calculated one from the Alexandria database"}, "values": {"filled_shells": {"La 5d": {"electrons_per_atom": 2.3, "centre_eV": -1.41, "lower_mark_eV": -2.7, "upper_mark_eV": -0.3}, "La 4f": {"electrons_per_atom": 0.2, "centre_eV": -1.32, "lower_mark_eV": -2.4, "upper_mark_eV": -0.2}, "Co 3d": {"electrons_per_atom": 7.9, "centre_eV": -1.66, "lower_mark_eV": -2.2, "upper_mark_eV": -0.9}, "Ni 3d": {"electrons_per_atom": 8.8, "centre_eV": -2.23, "lower_mark_eV": -2.6, "upper_mark_eV": -1.5}}, "states_at_the_fermi_level_per_eV_per_atom": 1.0, "mean_states_per_eV_per_atom_in_ranges_from_the_fermi_level": {"−1.5 to 0 eV": 1.16, "−0.3 to 0 eV": 0.95, "0 to 0.3 eV": 1.04, "0 to 1.5 eV": 1.42}, "shares_at_the_fermi_level_percent": {"La 5d": 69, "Co 3d": 10, "La 4f": 7, "Ni 3d": 3, "the rest": 12}, "states_at_the_fermi_level_per_eV_per_atom_of_its_element": {"La 5d": 0.95, "La 4f": 0.093, "Co 3d": 0.53, "Ni 3d": 0.29}}, "ground_state": {"method": "r²SCAN", "program": "our DFT code", "energy_above_hull_meV_per_atom": 106, "magnetic_order": "none"}, "notes_on_the_results": {"notes": ["Within 1.5 eV of the Fermi level the density of states, per eV and atom and averaged over about 0.1 eV, is highest (2.31) at the lower end of that range. Within 1.5 eV of the Fermi level it is lowest (0.88) at −1.20 eV."]}, "run_times": {"this_property": ["Our DFT code, r²SCAN single point with density of states (11 atoms, 150 k-points, 1,100-point k-mesh for the density of states): 1.9 min on 16 vCPUs (AMD EPYC)."]}}